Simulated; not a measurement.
{"material": "LiPd", "space_group": "P-6m2 (187)", "method": "Plane-wave PAW DFT in our DFT code, on a perfect, fully ordered crystal, which may really be disordered, or stable only at another pressure or temperature. The main method, r²SCAN, relaxed it at 0 K within its space group, and searched its primitive cell for a lower electronic or magnetic state. Its Fermi surface is in r²SCAN, PBEsol, LAK (the meta-GGA of Lebeda, Aschebrock and Kümmel), HSE06 and r²SCAN with spin–orbit coupling, all from that structure and any moments, with no further search. Spin–orbit coupling is left out unless it's named. The interpolated bands were cut into sheets at a row of energies, for a thermal mean at 295 K, and Chambers's formula was summed over the electrons' semiclassical orbits on them, without magnetic breakdown. Except in any section on phonons, the scattering isn't calculated. Every state is assumed to have either the same mean free path λ or the same relaxation time, whose size then cancels from the weak-field Hall coefficient.", "definitions": "The Hall tensor R is that of E = (R B) × J, and is negative for electrons. Its mean is a third of its trace. The Hall density is 1/|eR|, from that mean, and counts the carriers only for a single round pocket. ρλ is the resistivity times an equal path, and its mean is that of the mean conductivity. The Hall mobility is the size of the mean R over the mean resistivity, so in an anisotropic metal it mixes directions. It's left out where the anisotropy is extreme, or puts it above the mobility for every choice of axes. The ballistic conductance is per area of the named plane. x lies along a, y in the plane of a and b, and z at right angles to both.", "tests": "Our tests, as shares of a Hall tensor's largest component (or of 0.5e-10 m³/C, if that is more), for assumed scattering: in the main method, finer meshes and sheets moved about 4,000 metals' tensors at 0 K by a median 0.3%, about one in 100 by over 10%, and the worst by 56%. Our own sum over the triangles stands in for the orbits where the usual sheets failed, where ρλ differs over tenfold between directions, or where the tensors at 0 and 295 K lie very far apart. In PBEsol, VASP with BoltzTraP2 repeated 131 cells of up to 8 atoms within a median 2.5% for equal paths and 5% for equal times, though a tenth were over about 20% off, and the worst 73%. The finer settings moved the mean transverse magnetoresistance at 100 T nm by a median 0.3% of itself and up to 20%, where it's over 0.001%. HSE06's k-mesh is twice as coarse as the others', and neither it nor the phonons' meshes were tested.", "lab_check": "Our Hall coefficients missed their lab check, which was fixed beforehand for equal paths. In 15 nonmagnetic compounds at room temperature, two of them silicides and none an aluminide, the main method's differed from the measured ones by a median 59%, with one sign wrong, and 5 of 14 elements' signs were wrong too. For equal times the compounds' differed by 57%, with no sign wrong. With the phonons' own scattering they differed by 39%, with no sign wrong, in the 14 that gave a value. Most of the measurements are of films or were read off figures, and three doubtful ones were left out. Other studies of three of our worst misses, which we looked for only afterwards, differ from those used by up to tenfold and lie nearer to ours, so these figures may overstate our errors up to twofold.", "series": ["The Li–Pd system: Hall coefficients", "Crystals in P-6m2 with 1 Li and 1 X in the primitive cell: Hall coefficients"], "doubts": ["Some of these results are doubtful; see the notes after them."], "with_the_phonons'_scattering": {"method": "The linearised Boltzmann equation was solved at 295 K, at each functional's own 0 K lattice and without spin–orbit coupling, with harmonic phonons and their couplings from density-functional perturbation theory. It leaves out thermal expansion, anharmonicity, defects and all other scattering. The mean free path is ρλ over the resistivity, averaged over three axes.", "by_method": {"r²SCAN": {"Hall_coefficient_1e-10_m3_C": {"field along a": -1.69, "field along c": -1.18, "mean": -1.52}, "resistivity_uohm_cm": {"along a": 2.28, "along c": 9.46, "mean": 3.05}, "mean_free_path_nm": 38.2, "Hall_mobility_cm2_V_s": 50.0, "cell_lengths_A": [2.772, 2.772, 4.125]}, "PBEsol": {"Hall_coefficient_1e-10_m3_C": {"field along a": -1.48, "field along c": -0.318, "mean": -1.1}, "resistivity_uohm_cm": {"along a": 2.73, "along c": 9.39, "mean": 3.57}, "mean_free_path_nm": 30.1, "Hall_mobility_cm2_V_s": 31.0, "cell_lengths_A": [2.742, 2.742, 4.145]}, "RPBE": {"Hall_coefficient_1e-10_m3_C": {"field along a": -1.88, "field along c": -1.35, "mean": -1.7}, "resistivity_uohm_cm": {"along a": 2.56, "along c": 9.2, "mean": 3.38}, "mean_free_path_nm": 36.8, "Hall_mobility_cm2_V_s": 50.0, "cell_lengths_A": [2.831, 2.831, 4.214]}}, "the_resistivity's_lab_check": "This method missed its lab check. At room temperature the main method differed from the measured phonon-limited resistivities of 10 compounds by a factor of 1.6 on average (7 too low). Studies of one compound can differ by 70%. It differed from 16 less certain values, most of which include defects' resistance, by a factor of 1.9 on average (15 too low)."}, "Hall_coefficient_at_295_K_for_assumed_scattering_1e-10_m3_C": {"r²SCAN": {"equal_mean_free_paths": {"field along a": -2.33, "field along c": -0.565, "mean": -1.74}, "equal_relaxation_times": {"field along a": -1.3, "field along c": -1.86, "mean": -1.49}}, "PBEsol": {"equal_mean_free_paths": {"field along a": -2.13, "field along c": 0.778, "mean": -1.16}, "equal_relaxation_times": {"field along a": -1.22, "field along c": -1.67, "mean": -1.37}}, "LAK": {"equal_mean_free_paths": {"field along a": -2.3, "field along c": -1.43, "mean": -2.01}, "equal_relaxation_times": {"field along a": -1.23, "field along c": -1.86, "mean": -1.44}}, "HSE06": {"equal_mean_free_paths": {"field along a": -2.38, "field along c": -1.52, "mean": -2.1}, "equal_relaxation_times": {"field along a": -1.3, "field along c": -1.64, "mean": -1.41}}, "r²SCAN with spin–orbit coupling": {"equal_mean_free_paths": {"field along a": -2.34, "field along c": -0.596, "mean": -1.76}, "equal_relaxation_times": {"field along a": -1.31, "field along c": -1.7, "mean": -1.44}}}, "its_mean_for_equal_paths": {"sign": "All 5 methods with a value have it negative, though they share that assumption.", "range_across_methods_1e-10_m3_C": 0.94, "as_percent_of_their_mean_size": 54.0}, "from_that_mean": {"r²SCAN": {"sign": "as of electrons", "Hall_density_1e22_per_cm3": 3.59, "Hall_density_per_atom": 0.492, "Hall_mobility_for_each_nm_of_path_cm2_V_s": 1.46}, "PBEsol": {"sign": "as of electrons", "Hall_density_1e22_per_cm3": 5.39, "Hall_density_per_atom": 0.74, "Hall_mobility_for_each_nm_of_path_cm2_V_s": 1.05}, "LAK": {"sign": "as of electrons", "Hall_density_1e22_per_cm3": 3.1, "Hall_density_per_atom": 0.426, "Hall_mobility_for_each_nm_of_path_cm2_V_s": 1.65}, "HSE06": {"sign": "as of electrons", "Hall_density_1e22_per_cm3": 2.98, "Hall_density_per_atom": 0.408, "Hall_mobility_for_each_nm_of_path_cm2_V_s": 1.69}, "r²SCAN with spin–orbit coupling": {"sign": "as of electrons", "Hall_density_1e22_per_cm3": 3.55, "Hall_density_per_atom": 0.486, "Hall_mobility_for_each_nm_of_path_cm2_V_s": 1.47}}, "by_band_in_r²SCAN_for_equal_paths": {"about": "The bands near the Fermi level, upwards in energy, but for those with next to no part. Two that a screw axis sticks together on a face of the zone count as one.", "bands": [{"percent_of_the_conductivity": 2.8, "part_of_the_mean_Hall_coefficient_1e-10_m3_C": 0.275}, {"percent_of_the_conductivity": 76.6, "part_of_the_mean_Hall_coefficient_1e-10_m3_C": -0.451}, {"percent_of_the_conductivity": 20.6, "part_of_the_mean_Hall_coefficient_1e-10_m3_C": -1.56}]}, "magnetoresistance": {"about": "The rise of the resistivity in a field, in % and to no finer than 0.001, for equal paths. It depends only on the field times the path. A mean is over fields and currents along x, y and z. These values have no lab check.", "transverse_mean": {"r²SCAN": {"100 T nm": 0.33, "1000 T nm": 10.0}, "PBEsol": {"100 T nm": 0.52, "1000 T nm": 13.0}, "LAK": {"100 T nm": 0.19, "1000 T nm": 8.8}, "HSE06": {"100 T nm": 0.17, "1000 T nm": 8.6}, "r²SCAN with spin–orbit coupling": {"100 T nm": 0.32, "1000 T nm": 10.0}}, "longitudinal_mean": {"r²SCAN": {"100 T nm": 0.008, "1000 T nm": 0.26}, "PBEsol": {"100 T nm": 0.009, "1000 T nm": 0.29}, "LAK": {"100 T nm": 0.007, "1000 T nm": 0.25}, "HSE06": {"100 T nm": 0.006, "1000 T nm": 0.22}, "r²SCAN with spin–orbit coupling": {"100 T nm": 0.008, "1000 T nm": 0.25}}, "in_r²SCAN_at_100_T_nm": {"field along x": {"current along x": 0.006, "current along y": 0.013, "current along z": 0.3}, "field along y": {"current along x": 0.013, "current along y": 0.006, "current along z": 0.3}, "field along z": {"current along x": 0.67, "current along y": 0.67, "current along z": 0.011}}}, "Fermi_surface": {"r²SCAN": {"rho_lambda_1e-16_ohm_m2": {"along a": 8.97, "along c": 34.7, "mean": 11.9}, "mean_speed_1e5_m_s": 9.59, "ballistic_conductance_1e15_S_m2": {"(0001)": 0.257, "(10-10)": 0.722, "(11-20)": 0.768, "(10-11)": 0.649}}, "PBEsol": {"rho_lambda_1e-16_ohm_m2": {"along a": 8.22, "along c": 34.2, "mean": 11.0}, "mean_speed_1e5_m_s": 8.59, "ballistic_conductance_1e15_S_m2": {"(0001)": 0.258, "(10-10)": 0.789, "(11-20)": 0.832, "(10-11)": 0.707}}, "LAK": {"rho_lambda_1e-16_ohm_m2": {"along a": 9.38, "along c": 31.0, "mean": 12.2}, "mean_speed_1e5_m_s": 9.9, "ballistic_conductance_1e15_S_m2": {"(0001)": 0.284, "(10-10)": 0.693, "(11-20)": 0.741, "(10-11)": 0.627}}, "HSE06": {"rho_lambda_1e-16_ohm_m2": {"along a": 9.49, "along c": 32.6, "mean": 12.4}, "mean_speed_1e5_m_s": 11.7, "ballistic_conductance_1e15_S_m2": {"(0001)": 0.274, "(10-10)": 0.682, "(11-20)": 0.731, "(10-11)": 0.618}}, "r²SCAN with spin–orbit coupling": {"rho_lambda_1e-16_ohm_m2": {"along a": 8.99, "along c": 35.0, "mean": 12.0}, "mean_speed_1e5_m_s": 9.46, "ballistic_conductance_1e15_S_m2": {"(0001)": 0.254, "(10-10)": 0.72, "(11-20)": 0.765, "(10-11)": 0.647}}}, "at_0_K": {"Hall_coefficient_1e-10_m3_C": {"r²SCAN": {"equal_mean_free_paths": {"field along a": -2.42, "field along c": -1.49, "mean": -2.11}, "equal_relaxation_times": {"field along a": -1.32, "field along c": -1.92, "mean": -1.52}}}, "largest_change_of_a_component_with_finer_meshes_and_sheets_in_r²SCAN": {"equal_mean_free_paths": {"1e-10_m3_C": 0.004, "percent_of_the_largest_component": 0.1}, "equal_relaxation_times": {"1e-10_m3_C": 0.002, "percent_of_the_largest_component": 0.1}}}, "copper_calculated_likewise": {"Hall_coefficient_at_295_K_1e-10_m3_C": {"with_the_phonons'_scattering": {"r²SCAN": -0.399, "PBEsol": -0.389, "RPBE": -0.477}, "equal_mean_free_paths": {"r²SCAN": -0.357, "PBEsol": -0.358, "LAK": -0.35, "HSE06": -0.375}, "equal_relaxation_times": {"r²SCAN": -0.452, "PBEsol": -0.453, "LAK": -0.444, "HSE06": -0.472}}, "transverse_magnetoresistance_at_100_T_nm_percent": {"r²SCAN": 0.027, "PBEsol": 0.027, "LAK": 0.027, "HSE06": 0.028}}, "structure_in_r²SCAN": {"conventional_cell": {"lengths_A": [2.7716, 2.7716, 4.1253], "angles_deg": [90.0, 90.0, 120.0]}, "primitive_vectors_A": [[2.7716, 0.0, 0.0], [-1.3858, 2.4003, 0.0], [0.0, 0.0, 4.1253]], "fractional_sites": [["Li", 0.0, 0.0, 0.0], ["Pd", 0.3333, 0.6667, 0.5]]}, "notes_on_the_results": {"doubts": ["In r²SCAN its ρλ differs 3.9-fold between directions, so a polycrystal's Hall coefficient can lie far from this mean."]}, "run_times": ["r²SCAN relaxation of the crystal, with a search for lower electronic states, in our DFT code (2 atoms): 35 s on 32 vCPUs (Intel Xeon).", "r²SCAN Fermi sheets at 295 K, with their orbits in a magnetic field, in our DFT code (2 atoms): 102 s on 16 vCPUs (AMD EPYC).", "r²SCAN Fermi sheets at 0 K, with their orbits in a magnetic field, in our DFT code, 2 runs (2 atoms): 5 to 9 s each on 16 vCPUs (AMD EPYC, AMD EPYC 9R45).", "PBEsol Fermi sheets at 295 K, with their orbits in a magnetic field, in our DFT code (2 atoms): 130 s on 16 vCPUs (AMD EPYC).", "LAK Fermi sheets at 295 K, with their orbits in a magnetic field, in our DFT code (2 atoms): 42 s on 16 vCPUs (AMD EPYC).", "HSE06 Fermi sheets at 295 K, with their orbits in a magnetic field, in our DFT code (2 atoms): 27 s on 16 vCPUs (Intel Xeon).", "r²SCAN with spin–orbit coupling Fermi sheets at 295 K, with their orbits in a magnetic field, in our DFT code (2 atoms): 293 s on 16 vCPUs (AMD EPYC).", "r²SCAN phonons and their Hall coefficient, in our DFT code (2 atoms): 224 s on 32 vCPUs (AMD EPYC).", "PBEsol relaxation of the crystal, with a search for lower electronic states, in our DFT code (2 atoms): 26 s on 32 vCPUs (Intel Xeon).", "PBEsol phonons and their Hall coefficient, in our DFT code (2 atoms): 554 s on 32 vCPUs (AMD EPYC).", "RPBE relaxation of the crystal, with a search for lower electronic states, in our DFT code (2 atoms): 16 s on 32 vCPUs (AMD EPYC).", "RPBE phonons and their Hall coefficient, in our DFT code (2 atoms): 192 s on 32 vCPUs (Intel Xeon)."]}